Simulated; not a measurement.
{"formula": "(H3O)LiSO4", "space_group": "Pna2_1", "property": "orbital make-up of the electronic states", "method": {"name": "r²SCAN, with Löwdin's projections of the states", "program": "our DFT code", "known_error": "In our tests on 61 crystals, our DFT code and VASP agreed within 0.05 eV on a centre and 1 point on a share nine times in ten, but another choice of orbitals often changes a share by 10 to 60% of itself, and typically moves a centre by 0.1 eV, or by 0.3 for an early metal's d and 0.7 for a metal's p."}, "notes": ["Our DFT code projects the states on free atoms' orbitals, made orthogonal by Löwdin's method, and our own script averages over energy, so counts and shares are approximate.", "A shell's centre is the mean energy of the middle 80% of its filled states, over all its element's atoms, and its marks are the means around their 10% and 90% points. Its count includes its share of the bonds, so a formally empty shell has one too.", "What a shell has below the lowest energy that is counted, as in the 2s bands of N, O and F, is left out, so its count can be short.", "Energies are from the valence-band top, and states are counted down to −12 eV. A shell may have gaps between its marks, so its centre is a mean and needn't be a level. Weight in a distant band can pull a mark far out, and the centre too.", "The shares of the highest filled and the lowest empty state are means over any states that are degenerate with them. Those within 0.3 eV can differ, since a flatter band nearby can outweigh that state.", "The remaining notes are on the crystal's structure and ground state.", "The gap in r²SCAN is typically 20 to 30% too narrow, by our tests."], "caution": "Some of these results are doubtful; see the notes after them.", "structure": {"cell": {"a": 8.425, "b": 8.345, "c": 5.622}, "sites": [["Li", "4a", 0.1989, 0.0825, 0], ["H", "4a", 0.01, 0.1793, 0.4846], ["H", "4a", 0.0926, 0.6471, 0.923], ["H", "4a", 0.1003, 0.3388, 0.3594], ["S", "4a", 0.1891, 0.9361, 0.5024], ["O", "4a", 0.0133, 0.2995, 0.4678], ["O", "4a", 0.0221, 0.9887, 0.5301], ["O", "4a", 0.1984, 0.7753, 0.4032], ["O", "4a", 0.2319, 0.554, 0.8396], ["O", "4a", 0.2322, 0.4427, 0.2392]], "relaxed_in": "r²SCAN", "starting_structure": "a calculated one from the Materials Cloud three-dimensional crystals database, as copied in the data set Massive Atomic Diversity"}, "values": {"filled_shells": {"H 1s": {"electrons_per_atom": 0.4, "centre_eV": -8.32, "lower_mark_eV": -9.3, "upper_mark_eV": -5.6}, "S 3p": {"electrons_per_atom": 1.2, "centre_eV": -5.73, "lower_mark_eV": -7.0, "upper_mark_eV": -3.9}, "O 2p": {"electrons_per_atom": 4.9, "centre_eV": -3.06, "lower_mark_eV": -7.8, "upper_mark_eV": -0.2}}, "shares_within_0.3_eV_of_the_valence_band_top_percent": {"O 2p": 99, "the rest": 1}, "shares_within_0.3_eV_of_the_conduction_band_bottom_percent": {"H 1s": 16, "O 2p": 3, "the rest": 81}, "shares_of_the_highest_filled_state_percent": {"O 2p": 99, "the rest": 1}, "shares_of_the_lowest_empty_state_percent": {"H 1s": 15, "O 2p": 2, "the rest": 82}}, "ground_state": {"method": "r²SCAN", "program": "our DFT code", "energy_above_hull_meV_per_atom": 10, "magnetic_order": "none"}, "notes_on_the_results": {"notes": ["The rest of the states lies in shells that aren't named, such as most elements' outer s, or in no orbital, as between the atoms. At the conduction-band bottom it is so large that the named shells are a poor description. Most metals' empty p shells aren't projected on, so their neighbours' counts and shares take in part of that weight."]}, "run_times": {"this_property": ["Our DFT code, r²SCAN single point with density of states (40 atoms, 45 k-points, 490-point k-mesh for the density of states): 68 s on 16 vCPUs (AMD EPYC)."]}}